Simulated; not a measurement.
{"formula": "MnAu2F8", "space_group": "P2_1/c", "property": "infrared spectrum", "method": {"name": "r²SCAN+U (U = 1.7 eV on Mn), from the harmonic vibrations at Γ and the Born charges, with those charges from Berry phases, and with the electronic permittivity in HSE06", "program": "dft", "known_error": "In our tests of r²SCAN on 200 measured infrared and Raman lines of 41 crystals, half of the frequencies were within 1.6% and nine in ten within 7%, soft ones worst, but no intensity was compared with a measurement; none of those tests was on a magnet."}, "notes": ["In our tests HSE06's electronic permittivity was 5% below the measured one in MnO, and 7 to 25% below PBEsol+U's in four oxides.", "By symmetry, the optical modes are 15Ag + 15Bg, seen in Raman spectra alone; and 17Au + 16Bu, seen in infrared spectra alone.", "Only a few kinds of bond are examined in naming a mode's motion, so it may also stretch others.", "The lines are at their harmonic, transverse frequencies. Stability away from Γ wasn't calculated. Intensities are areas, averaged over directions and for a mole of the formula as it's written. A relative one has the largest as 100, and is null where symmetry forbids the line. Brackets give the direction of the field that is absorbed. Only the main shares of the kinetic energy are given.", "The values leave out spin–orbit coupling.", "The remaining notes are on the crystal's structure and ground state.", "In our tests on five chlorides and bromides, the gap in r²SCAN with a U was up to 1.5 eV too narrow. We have tested no fluoride, whose gap may be several eV too narrow.", "r²SCAN+U can choose the wrong magnetic order, or give one to a crystal that really has none."], "values": {"infrared_active_lines": 33, "strongest_line_cm-1": 555, "its_intensity_km_per_mol": 833, "total_intensity_km_per_mol": 2136, "highest_polar_longitudinal_frequency_cm-1": 638, "lines": [{"frequency_cm-1": 32, "symmetry": "Ag", "relative_intensity": null, "raman_active": true, "kinetic_energy": "Au 69%, F 31%"}, {"frequency_cm-1": 44, "symmetry": "Au (∥ b)", "relative_intensity": 0, "raman_active": false, "kinetic_energy": "Au 65%, F 25%"}, {"frequency_cm-1": 46, "symmetry": "Bu (⊥ b)", "relative_intensity": 1, "raman_active": false, "kinetic_energy": "F 43%, Au 36%, Mn 20%"}, {"frequency_cm-1": 53, "symmetry": "Bg", "relative_intensity": null, "raman_active": true, "kinetic_energy": "Au 52%, F 48%"}, {"frequency_cm-1": 54, "symmetry": "Ag", "relative_intensity": null, "raman_active": true, "kinetic_energy": "Au 56%, F 44%"}, {"frequency_cm-1": 59, "symmetry": "Au (∥ b)", "relative_intensity": 0, "raman_active": false, "kinetic_energy": "F 74%, Au 22%"}, {"frequency_cm-1": 59, "symmetry": "Bu (⊥ b)", "relative_intensity": 2, "raman_active": false, "kinetic_energy": "F 77%, Mn 19%"}, {"frequency_cm-1": 63, "symmetry": "Bg", "relative_intensity": null, "raman_active": true, "kinetic_energy": "Au 74%, F 26%"}, {"frequency_cm-1": 65, "symmetry": "Ag", "relative_intensity": null, "raman_active": true, "kinetic_energy": "Au 63%, F 37%"}, {"frequency_cm-1": 66, "symmetry": "Au (∥ b)", "relative_intensity": 0, "raman_active": false, "kinetic_energy": "Au 40%, F 38%, Mn 21%"}, {"frequency_cm-1": 86, "symmetry": "Bg", "relative_intensity": null, "raman_active": true, "kinetic_energy": "Au 79%, F 21%"}, {"frequency_cm-1": 94, "symmetry": "Bu (⊥ b)", "relative_intensity": 0, "raman_active": false, "kinetic_energy": "F 50%, Au 43%"}, {"frequency_cm-1": 97, "symmetry": "Bg", "relative_intensity": null, "raman_active": true, "kinetic_energy": "F 86%"}, {"frequency_cm-1": 103, "symmetry": "Au (∥ b)", "relative_intensity": 0, "raman_active": false, "kinetic_energy": "F 86%"}, {"frequency_cm-1": 117, "symmetry": "Au (∥ b)", "relative_intensity": 2, "raman_active": false, "kinetic_energy": "F 73%, Mn 20%"}, {"frequency_cm-1": 118, "symmetry": "Ag", "relative_intensity": null, "raman_active": true, "kinetic_energy": "F 88%"}, {"frequency_cm-1": 121, "symmetry": "Ag", "relative_intensity": null, "raman_active": true, "kinetic_energy": "F 84%, Au 16%"}, {"frequency_cm-1": 134, "symmetry": "Bg", "relative_intensity": null, "raman_active": true, "kinetic_energy": "F 87%"}, {"frequency_cm-1": 149, "symmetry": "Bu (⊥ b)", "relative_intensity": 2, "raman_active": false, "kinetic_energy": "F 71%, Mn 26%"}, {"frequency_cm-1": 163, "symmetry": "Ag", "relative_intensity": null, "raman_active": true, "kinetic_energy": "F 80%, Au 20%"}, {"frequency_cm-1": 166, "symmetry": "Au (∥ b)", "relative_intensity": 0, "raman_active": false, "kinetic_energy": "F 61%, Mn 36%"}, {"frequency_cm-1": 182, "symmetry": "Au (∥ b)", "relative_intensity": 0, "raman_active": false, "kinetic_energy": "Mn 57%, F 33%"}, {"frequency_cm-1": 184, "symmetry": "Bu (⊥ b)", "relative_intensity": 3, "raman_active": false, "kinetic_energy": "Mn 56%, F 34%"}, {"frequency_cm-1": 190, "symmetry": "Bg", "relative_intensity": null, "raman_active": true, "kinetic_energy": "F 95%"}, {"frequency_cm-1": 194, "symmetry": "Bu (⊥ b)", "relative_intensity": 12, "raman_active": false, "kinetic_energy": "F 63%, Mn 35%"}, {"frequency_cm-1": 196, "symmetry": "Au (∥ b)", "relative_intensity": 2, "raman_active": false, "kinetic_energy": "F 53%, Au 25%, Mn 23%"}, {"frequency_cm-1": 197, "symmetry": "Bu (⊥ b)", "relative_intensity": 2, "raman_active": false, "kinetic_energy": "F 83%"}, {"frequency_cm-1": 209, "symmetry": "Bg", "relative_intensity": null, "raman_active": true, "kinetic_energy": "F 95%"}, {"frequency_cm-1": 213, "symmetry": "Ag", "relative_intensity": null, "raman_active": true, "kinetic_energy": "F 95%"}, {"frequency_cm-1": 217, "symmetry": "Au (∥ b)", "relative_intensity": 4, "raman_active": false, "kinetic_energy": "F 79%, Mn 17%"}, {"frequency_cm-1": 221, "symmetry": "Bu (⊥ b)", "relative_intensity": 2, "raman_active": false, "kinetic_energy": "F 75%"}, {"frequency_cm-1": 230, "symmetry": "Ag", "relative_intensity": null, "raman_active": true, "kinetic_energy": "F 93%"}, {"frequency_cm-1": 235, "symmetry": "Ag", "relative_intensity": null, "raman_active": true, "kinetic_energy": "F 93%"}, {"frequency_cm-1": 241, "symmetry": "Bg", "relative_intensity": null, "raman_active": true, "kinetic_energy": "F 93%"}, {"frequency_cm-1": 242, "symmetry": "Au (∥ b)", "relative_intensity": 0, "raman_active": false, "kinetic_energy": "F 89%"}, {"frequency_cm-1": 250, "symmetry": "Bu (⊥ b)", "relative_intensity": 0, "raman_active": false, "kinetic_energy": "F 81%"}, {"frequency_cm-1": 251, "symmetry": "Bg", "relative_intensity": null, "raman_active": true, "kinetic_energy": "F 92%"}, {"frequency_cm-1": 267, "symmetry": "Bg", "relative_intensity": null, "raman_active": true, "kinetic_energy": "F 95%"}, {"frequency_cm-1": 273, "symmetry": "Ag", "relative_intensity": null, "raman_active": true, "kinetic_energy": "F 95%"}, {"frequency_cm-1": 278, "symmetry": "Bu (⊥ b)", "relative_intensity": 3, "raman_active": false, "kinetic_energy": "F 69%, Mn 24%"}, {"frequency_cm-1": 286, "symmetry": "Au (∥ b)", "relative_intensity": 6, "raman_active": false, "kinetic_energy": "F 65%, Mn 29%"}, {"frequency_cm-1": 291, "symmetry": "Ag", "relative_intensity": null, "raman_active": true, "kinetic_energy": "F 93%"}, {"frequency_cm-1": 296, "symmetry": "Bg", "relative_intensity": null, "raman_active": true, "kinetic_energy": "F 94%"}, {"frequency_cm-1": 298, "symmetry": "Bu (⊥ b)", "relative_intensity": 10, "raman_active": false, "kinetic_energy": "F 70%, Mn 27%"}, {"frequency_cm-1": 299, "symmetry": "Au (∥ b)", "relative_intensity": 4, "raman_active": false, "kinetic_energy": "F 71%, Mn 27%"}, {"frequency_cm-1": 331, "symmetry": "Bu (⊥ b)", "relative_intensity": 4, "raman_active": false, "kinetic_energy": "F 65%, Mn 32%"}, {"frequency_cm-1": 336, "symmetry": "Au (∥ b)", "relative_intensity": 6, "raman_active": false, "kinetic_energy": "F 60%, Mn 35%"}, {"frequency_cm-1": 517, "symmetry": "Bg", "relative_intensity": null, "raman_active": true, "kinetic_energy": "F 99%", "motion": "stretches Au–F"}, {"frequency_cm-1": 524, "symmetry": "Ag", "relative_intensity": null, "raman_active": true, "kinetic_energy": "F 97%", "motion": "stretches Au–F"}, {"frequency_cm-1": 526, "symmetry": "Au (∥ b)", "relative_intensity": 0, "raman_active": false, "kinetic_energy": "F 98%", "motion": "stretches Au–F"}, {"frequency_cm-1": 531, "symmetry": "Bg", "relative_intensity": null, "raman_active": true, "kinetic_energy": "F 95%", "motion": "stretches Au–F"}, {"frequency_cm-1": 531, "symmetry": "Bu (⊥ b)", "relative_intensity": 33, "raman_active": false, "kinetic_energy": "F 96%", "motion": "stretches Au–F"}, {"frequency_cm-1": 539, "symmetry": "Ag", "relative_intensity": null, "raman_active": true, "kinetic_energy": "F 100%", "motion": "stretches Au–F"}, {"frequency_cm-1": 544, "symmetry": "Au (∥ b)", "relative_intensity": 0, "raman_active": false, "kinetic_energy": "F 98%", "motion": "stretches Au–F"}, {"frequency_cm-1": 550, "symmetry": "Ag", "relative_intensity": null, "raman_active": true, "kinetic_energy": "F 83%, Au 17%", "motion": "stretches Au–F"}, {"frequency_cm-1": 551, "symmetry": "Bu (⊥ b)", "relative_intensity": 7, "raman_active": false, "kinetic_energy": "F 98%", "motion": "stretches Au–F"}, {"frequency_cm-1": 555, "symmetry": "Bu (⊥ b)", "relative_intensity": 100, "raman_active": false, "kinetic_energy": "F 84%, Au 16%", "motion": "stretches Au–F"}, {"frequency_cm-1": 582, "symmetry": "Au (∥ b)", "relative_intensity": 8, "raman_active": false, "kinetic_energy": "F 86%", "motion": "stretches Au–F"}, {"frequency_cm-1": 584, "symmetry": "Bg", "relative_intensity": null, "raman_active": true, "kinetic_energy": "F 89%", "motion": "stretches Au–F"}, {"frequency_cm-1": 597, "symmetry": "Bu (⊥ b)", "relative_intensity": 39, "raman_active": false, "kinetic_energy": "F 89%", "motion": "stretches Au–F"}, {"frequency_cm-1": 597, "symmetry": "Ag", "relative_intensity": null, "raman_active": true, "kinetic_energy": "F 87%", "motion": "stretches Au–F"}, {"frequency_cm-1": 603, "symmetry": "Au (∥ b)", "relative_intensity": 3, "raman_active": false, "kinetic_energy": "F 85%", "motion": "stretches Au–F"}, {"frequency_cm-1": 623, "symmetry": "Bg", "relative_intensity": null, "raman_active": true, "kinetic_energy": "F 86%", "motion": "stretches Au–F"}]}, "structure": {"cell": {"a": 5.644, "b": 5.527, "c": 11.07, "beta": 110.07}, "sites": [["Mn", "2a", 0, 0, 0], ["Au", "4e", 0.3681, 0.2008, 0.3358], ["F", "4e", 0.0715, 0.1012, 0.1928], ["F", "4e", 0.1732, 0.2004, 0.4524], ["F", "4e", 0.3325, 0.6963, 0.5238], ["F", "4e", 0.4417, 0.6974, 0.2777]], "relaxed_in": "r²SCAN+U (U = 1.7 eV on Mn)", "starting_structure": "a guess, made by putting other elements into another crystal's structure, and relaxing or resizing it with learned potentials"}, "ground_state": {"method": "r²SCAN+U", "program": "dft", "energy_above_hull_meV_per_atom": 14, "magnetic_order": "antiferromagnetic"}, "notes_on_the_results": {"notes": ["The Born charges, as means over directions and each element's atoms, are 2.66 for Mn, 2.31 for Au and −0.91 for F. A line's dipole needn't follow from the mean Born charges, since their principal values run from 2.11 to 3.16 for Mn, from 1.15 to 3.04 for Au and from −2.08 to −0.29 for F."]}, "run_times": {"this_property": ["r²SCAN+U finite-difference Γ-point phonons with their ground state (44 atoms, 32 k-points, spin-polarised): 25 min on 16 vCPUs (AMD EPYC).", "r²SCAN+U single point with Berry-phase polarisation, 34 runs (44 atoms, 54 k-points, spin-polarised): 18 s to 2.8 min each on 16 vCPUs, summing to 47 min.", "HSE06 single point (44 atoms, 12 k-points, spin-polarised): 58 s on 16 vCPUs (AMD EPYC).", "HSE06 DFPT permittivity and Born charges with their ground state (44 atoms, 12 k-points, further k-points of its own for the field's response, spin-polarised): 48 min on 32 vCPUs (Intel Xeon).", "Together these used 45 vCPU-hours."]}}